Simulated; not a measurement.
{"formula": "La3CoInS7", "space_group": "P6_3", "property": "a calculation that gave no result", "of": {"calculation": "the electrons' response", "settings": {"functional": "hse06"}}, "method": {"name": "the electrons' response in HSE06, for the crystal as relaxed in r²SCAN", "program": "dft"}, "notes": ["The remaining notes are on the crystal's structure and ground state.", "r²SCAN can choose the wrong magnetic order, or give one to a crystal that really has none."], "caution": "The crystal's structure or ground state is in some doubt; see the notes after the results.", "structure": {"cell": {"a": 10.155, "c": 6.353}, "sites": [["La", "6c", 0.1515, 0.3736, 0], ["Co", "2a", 0, 0, 0.1869], ["In", "2b", "1/3", "2/3", 0.5713], ["S", "2b", "1/3", "2/3", 0.193], ["S", "6c", 0.0822, 0.5669, 0.7372], ["S", "6c", 0.0942, 0.2243, 0.4191]], "relaxed_in": "r²SCAN", "starting_structure": "a measured one from the Crystallography Open Database"}, "ground_state": {"method": "r²SCAN", "program": "dft", "energy_above_hull_meV_per_atom": 29, "magnetic_order": "antiferromagnetic"}, "notes_on_the_results": {"notes": ["It was stopped before it finished.", "The remaining notes are on the crystal's structure and ground state.", "In its magnetic order, a distortion shifts atoms by up to 0.02 Å, which is averaged out in the structure that is given.", "Without a U, the gap in r²SCAN of a compound with moments on an open d shell can be several times too narrow."]}, "run_times": {"this_calculation": ["HSE06 single point (48 atoms, 8 k-points, spin-polarised): 4.5 min on 16 vCPUs (AMD EPYC).", "HSE06 DFPT permittivity and Born charges with their ground state, unfinished (48 atoms, 8 k-points, spin-polarised): 10 h on 32 vCPUs (Intel Xeon).", "Together these used 321 vCPU-hours."]}}